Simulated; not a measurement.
{"formula": "BaPdPtGe2", "space_group": "I-4m2", "property": "electric field gradients and quadrupole couplings", "method": {"name": "r²SCAN", "program": "our DFT code", "known_error": "These runs use's own PAW data, which differ from the ground state's."}, "notes": ["The gradients are for atoms at rest. Vzz is the tensor's principal value of largest size. A coupling is the size of eQVzz/h, for the isotope's tabulated quadrupole moment Q (Stone, IAEA, INDC(NDS)-0833, 2021).", "Spin–orbit coupling is left out, which can move the gradients at and beside Pt. In our tests it moved some heavy elements' by next to nothing, and Bi's in Bi₂Se₃ by over half.", "We haven't compared a gradient at Pt with measurement, so the known error doesn't cover it."], "caution": "Some of these results are doubtful; see the notes after them.", "structure": {"cell": {"a": 4.441, "c": 11.349}, "sites": [["Ba", "2a", 0, 0, 0], ["Pd", "2c", 0, 0.5, 0.25], ["Pt", "2d", 0, 0.5, 0.75], ["Ge", "4e", 0, 0, 0.3522]], "relaxed_in": "r²SCAN", "starting_structure": "a calculated one from the Alexandria database"}, "values": {"sites": {"Ba": {"Vzz_1e21_V_per_m2": -7.76, "asymmetry": 0.0, "isotope": "137Ba", "quadrupole_coupling_size_MHz": 44.3, "highest_NQR_line_MHz": 22.1}, "Pd": {"Vzz_1e21_V_per_m2": 4.04, "asymmetry": 0.0, "isotope": "105Pd", "quadrupole_coupling_size_MHz": 64.5, "highest_NQR_line_MHz": 19.3}, "Pt": {"Vzz_1e21_V_per_m2": 7.29, "asymmetry": 0.0, "Vzz_axis": "along c"}, "Ge": {"Vzz_1e21_V_per_m2": 6.79, "asymmetry": 0.25, "isotope": "73Ge", "quadrupole_coupling_size_MHz": 32.2, "highest_NQR_line_MHz": 5.34}}}, "ground_state": {"method": "r²SCAN", "program": "our DFT code", "energy_above_hull_meV_per_atom": 42, "magnetic_order": "none"}, "notes_on_the_results": {"notes": ["By Löwdin's projections in our DFT code, Pt's d orbitals hold 9.00 electrons, and dxy + dx²−y² − (dxz + dyz)/2 − dz² is −0.07, with z along the axis of Vzz. These counts move charge from anions to cations, so they compare only between sites with like neighbours, and to about 0.03 electron. A positive imbalance makes Vzz more positive, but uneven p orbitals, which aren't counted, often outweigh it.", "The gradient at Pd and Pt is what is left of large parts that cancel. In our repeats of gradients over 0.3 × 10²¹ V/m² that passed our other checks, our DFT code's and VASP's sizes differed by over a quarter at 3 of 36 sites of Pd.", "At Ba, Pd and Ge, a coarser mesh of k-points may change the gradient by up to a quarter, or by 0.04 × 10²¹ V/m² where it is small."]}, "run_times": {"this_property": ["Our DFT code, r²SCAN single point with electric field gradients (5 atoms, 4,000 k-points): 40 s on 4 vCPUs (Intel Xeon).", "Our DFT code, r²SCAN single point with electric field gradients on a coarser k-mesh as a check (5 atoms, 1,600 k-points): 40 s on 4 vCPUs (Intel Xeon).", "Our DFT code, r²SCAN single point (5 atoms, 864 k-points): 27 s on 4 vCPUs (AMD EPYC).", "Together these used 7.1 vCPU-minutes."]}}